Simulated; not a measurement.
{"formula": "ErPdBi", "space_group": "F-43m", "property": "relaxed structure and ground state", "method": {"name": "rev-vdW-DF2", "program": "VASP 6.6.1", "in_general": "The crystal is relaxed with density functional theory in VASP, a plane-wave PAW code, using rev-vdW-DF2, a nonlocal van der Waals functional, with spin. DFT starts from a learned potential's guess (PET-MAD or PET-OMat) where that lies near the starting structure, and from the starting structure too where the guess goes far. A few collinear magnetic orders are tried wherever a moment survives, and the relaxation keeps the starting symmetry unless such an order lowers it. All this is at 0 K, for perfectly ordered crystals, without zero-point energy, spin–orbit coupling or a Hubbard U. VASP gives the energies, forces and stresses, and our own optimiser moves the atoms and the cell, with the stress corrected for the finite cutoff.", "caveats": ["Holding 4f in the core can leave false steps in formation energy against La and Lu, which keep it in the valence. We haven't measured them in rev-vdW-DF2. A frozen 4f shell overstates the lanthanides' contraction. In our r²SCAN tests against measured cells, insulators' volumes were typically 2% too large with Pr or Nd and 1 to 2% too small with Dy to Tm, against 0.5% too large with Y, La or Lu.", "Our PAW files hold the 4f electrons of Er in the core, as those of a trivalent ion, so its 4f moments and levels are left out unless a method treats that shell by name."]}, "notes": ["Er is calculated as trivalent, with its 4f electrons held in the core, so their moment and levels are left out.", "Holding 4f in the core can leave false steps in formation energy against La and Lu, which keep it in the valence. We haven't measured them in rev-vdW-DF2. A frozen 4f shell overstates the lanthanides' contraction. In our r²SCAN tests against measured cells, insulators' volumes were typically 2% too large with Pr or Nd and 1 to 2% too small with Dy to Tm, against 0.5% too large with Y, La or Lu."], "values": {"volume_Å3_per_atom": 24.39, "density_g_per_cm3": 10.95, "formation_energy_eV_per_atom": -0.932, "band_gap_eV": 0.0, "magnetic_order_without_4f_moments": "none"}, "structure": {"cell": {"a": 6.639}, "sites": [["Er", "4a", 0, 0, 0], ["Pd", "4c", 0.25, 0.25, 0.25], ["Bi", "4b", 0.5, 0.5, 0.5]], "relaxed_in": "rev-vdW-DF2", "starting_structure": "a calculated one from the Materials Project", "before_relaxation": {"space_group": "F-43m", "cell": {"a": 6.642}, "sites": [["Er", "4a", 0, 0, 0], ["Pd", "4c", 0.25, 0.25, 0.25], ["Bi", "4b", 0.5, 0.5, 0.5]]}}, "notes_on_the_results": {"notes": ["Relaxed ErPdBi: space group F-43m, 3 atoms in the primitive cell, 24.39 Å³ per atom, 10.95 g/cm³", "Neighbours: Er has 4 Pd at 2.87 Å and 6 Bi at 3.32 Å. Pd has 4 Bi at 2.87 Å and 4 Er at 2.87 Å. Bi has 4 Pd at 2.87 Å and 6 Er at 3.32 Å.", "Formation energy: −0.932 eV per atom, from hcp Er (space group P6_3/mmc), fcc Pd (space group Fm-3m, ferromagnetic in rev-vdW-DF2, unlike the real metal) and rhombohedral Bi (space group R-3m).", "Magnetism: no moments. No lower state came from starting with parallel spins. Er's 4f moment is left out, since its 4f electrons are held in the core.", "Band gap (rev-vdW-DF2): none, or under 0.05 eV, as the valence and conduction bands touch or nearly do. The density of states at the Fermi level, averaged over about 0.1 eV, is 0.02 per eV per atom."]}, "run_times": {"this_calculation": ["The learned potential PET-OMat, first guess at the structure, which DFT may not use (3 atoms): 15 s on 4 vCPUs (AMD EPYC).", "VASP, rev-vdW-DF2 single point, 3 runs (3 atoms, light settings): from 13 s (7×7×7 k-mesh) to 40 s (7×7×7 k-mesh, spin-polarised) on 16 vCPUs (AMD EPYC), summing to 77 s.", "The learned potential PET-OMat, finite-difference Hessian to precondition DFT's relaxation, 2 runs (3 atoms): 10 s each on 4 vCPUs (AMD EPYC).", "VASP, rev-vdW-DF2 relaxation, 2 runs (3 atoms, 3 steps): 63 s (7×7×7 k-mesh) and 2.1 min (12×12×12 k-mesh) on 16 vCPUs (AMD EPYC).", "VASP, rev-vdW-DF2 single point with band energies (3 atoms, 9×9×9 k-mesh, bands at 254 k-points): 53 s on 16 vCPUs (AMD EPYC).", "Together these used 87 vCPU-minutes."]}}